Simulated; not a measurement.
{"formula": "Sr2CaP2", "space_group": "Cmc2_1", "property": "Seebeck coefficient against doping and temperature", "of": {"carriers": "electrons"}, "method": {"name": "Boltzmann equation at a constant relaxation time, on HSE06's bands with spin–orbit coupling, as our own script fitted them to its levels and r²SCAN's", "program": "The DFT code and BoltzTraP2 26.3.1", "known_error": "In our only tests with gaps over 1 eV in r²SCAN, on three oxides and TiCoSb, whose gaps reach 2.2 eV, it fell short of all 14 measured coefficients, typically by a third. Our checks add no k-points between the lines that a note describes, so a value can occasionally be off by several times what they show, above all where many bands cross near an edge, as in a supercell."}, "notes": ["Each mass is that of one parabolic band with as many electrons and the same conductivity or Seebeck coefficient.", "The values without an axis are for grains of all orientations side by side.", "While one sign of carrier conducts, the coefficient depends on how the relaxation time changes with energy, and not on its length. The second set of values has scattering in proportion to the density of states, which in doped crystals missed measurements by more, nearly always falling short, and sometimes had the wrong sign.", "Doping only moves the Fermi level in the static crystal's bands, which is crude at 10²¹ per cm³. Phonon drag and polarons are left out, and whether the crystal can be so doped or so heated isn't calculated.", "The remaining notes are on the crystal's structure and ground state.", "The gap in r²SCAN+rVV10 is typically 20 to 30% too narrow, by our tests."], "structure": {"cell": {"a": 4.49, "b": 17.116, "c": 7.728}, "sites": [["Sr", "4a", 0, 0.0436, 0], ["Sr", "4a", 0, 0.2034, 0.3419], ["Ca", "4a", 0, 0.4033, 0.1477], ["P", "4a", 0, 0.1792, 0.7453], ["P", "4a", 0, 0.4407, 0.7902]], "relaxed_in": "r²SCAN+rVV10", "starting_structure": "a calculated one, made by putting other elements into a structure from the Materials Project or the Crystallography Open Database and relaxing it with the learned potential PET-OMat"}, "values": {"net_doping_per_cm3": [1e+18, 1e+19, 1e+20, 1e+21], "seebeck_coefficient_microvolt_per_K": {"300 K": [-402, -212, -70, -46], "600 K": [-499, -304, -137, -79], "900 K": [-575, -379, -203, -105]}, "seebeck_coefficient_with_scattering_by_density_of_states_microvolt_per_K": {"300 K": [-353, -166, -41, 18], "600 K": [-440, -246, -75, 33], "900 K": [-494, -297, -112, 22]}, "seebeck_coefficient_by_axis_microvolt_per_K": {"a": {"300 K": [-401, -211, -69, -42], "600 K": [-497, -302, -134, -74], "900 K": [-570, -374, -198, -99]}, "b": {"300 K": [-404, -214, -74, -11], "600 K": [-499, -304, -128, -34], "900 K": [-558, -361, -177, -62]}, "c": {"300 K": [-400, -210, -70, -65], "600 K": [-505, -311, -153, -107], "900 K": [-601, -406, -236, -132]}}, "conductivity_over_relaxation_time_1e18_per_ohm_m_s": {"300 K": [0.064, 0.63, 5.7, 32], "600 K": [0.058, 0.58, 5.3, 30], "900 K": [0.05, 0.49, 4.5, 28]}, "conductivity_over_relaxation_time_by_axis_1e18_per_ohm_m_s": {"a": {"300 K": [0.12, 1.1, 10, 53], "600 K": [0.1, 1.0, 9.4, 50], "900 K": [0.088, 0.87, 7.9, 46]}, "b": {"300 K": [0.036, 0.36, 3.5, 12], "600 K": [0.034, 0.34, 3.1, 11], "900 K": [0.028, 0.28, 2.5, 10]}, "c": {"300 K": [0.039, 0.38, 3.4, 30], "600 K": [0.036, 0.36, 3.3, 29], "900 K": [0.033, 0.33, 3.1, 27]}}, "fermi_level_above_the_conduction_band_bottom_eV": {"300 K": [-0.06, 0.01, 0.14, 0.41], "600 K": [-0.17, -0.05, 0.12, 0.39], "900 K": [-0.32, -0.13, 0.07, 0.35]}, "conductivity_mass_in_electron_masses": {"300 K": [0.44, 0.45, 0.49, 0.89], "600 K": [0.48, 0.49, 0.54, 0.93], "900 K": [0.57, 0.57, 0.63, 1.0]}, "seebeck_mass_in_electron_masses": {"300 K": [0.49, 0.49, 0.52, 1.5], "600 K": [0.52, 0.53, 0.58, 1.4], "900 K": [0.63, 0.63, 0.71, 1.3]}, "highest_power_factor_over_relaxation_time_1e10_W_per_m_K2_s": {"300 K": 6.6, "600 K": 19, "900 K": 31}, "doping_at_that_power_factor_per_cm3": {"300 K": 1e+21, "600 K": 1e+21, "900 K": 1e+21}, "seebeck_coefficient_at_that_power_factor_microvolt_per_K": {"300 K": -46, "600 K": -79, "900 K": -105}, "with_a_coefficient_of_at_least_100_microvolt_per_K": {"highest_power_factor_over_relaxation_time_1e10_W_per_m_K2_s": {"300 K": 3.3, "600 K": 11}, "doping_at_that_power_factor_per_cm3": {"300 K": 3e+19, "600 K": 2e+20}, "seebeck_coefficient_at_that_power_factor_microvolt_per_K": {"300 K": -126, "600 K": -100}}, "gap_of_these_bands_eV": 2.11}, "ground_state": {"method": "r²SCAN+rVV10", "program": "dft", "energy_above_hull_meV_per_atom": 23, "magnetic_order": "none"}, "notes_on_the_results": {"notes": ["The bands are r²SCAN's, corrected by a fit to HSE06's own levels at 54 k-points. Near the edges the fit misses a point that is left out of it by about 13 meV, on average.", "The bands have a gap of 2.11 eV, against a gap of 1.73 eV in r²SCAN with spin–orbit coupling.", "Within 0.3 eV of their bottom, the conduction bands have minima at the zone-boundary point k = (0, 1, 0) (one valley). Here k is in the reciprocal axes of the conventional cell. Valleys with a barrier of under 15 meV between them count as one. Where two bands cross, the interpolation can make the crossing look like a valley.", "The sums count the calculated bands' states within 1.2 eV of the band edges, with BoltzTraP2's limit on the Fermi function's argument (fd._FD_XMAX) set to 60. For the second set, our script finds the mean squared velocity at each energy in bins of 0.005 meV, on up to eight randomly shifted k-meshes.", "BoltzTraP2 interpolated the bands from 311 k-points that symmetry leaves distinct, and misses further points near the edges by about 1 meV. The crystal's lattice planes lie up to 8.6 Å apart, so each k-point near a band edge was put on a line of 16 across the zone, at right angles to those planes. As a check, the sums were repeated with lines of half as many, and with a Fourier series that is smoother from one line to the next, each time with other random shifts. That changes the given tables of Seebeck coefficients and conductivities by 2% or less, with a coefficient's size taken as at least 86 μV/K and at most 500.", "The highest power factor is sought among the dopings of 10¹⁷ to 10²¹ per cm³ that give the coefficient the carriers' own sign, and leave the Fermi level within 0.5 eV of the gap. At 300, 600 and 900 K it is still rising at one of those limits. At 300 and 600 K its coefficient is under 100 μV/K in size, so the carriers' own conduction of heat would leave a poor thermoelectric."]}, "run_times": {"this_property": ["r²SCAN single point, 2 runs (10 atoms): 10 s (45 k-points) and 18 s (160 k-points) on 4 vCPUs (AMD EPYC).", "r²SCAN single point with band energies, 3 runs (10 atoms, 45 k-points): from 12 s (bands at 14 k-points) to 29 s (bands at 62 k-points) on 4 vCPUs (AMD EPYC), summing to 53 s.", "r²SCAN+SOC single point with band energies, 6 runs (10 atoms, 45 k-points): from 16 s (bands at 12 k-points) to 41 s (bands at 37 k-points) on 16 vCPUs, summing to 2.5 min.", "Gaussian-process model of a hybrid's correction to the bands, 4 runs: 1 to 3 s each on 4 vCPUs (AMD EPYC), summing to 7 s.", "HSE06+SOC single point with band energies, 3 runs (10 atoms, 36 k-points, light settings): from 3.7 min (bands at 12 k-points) to 5.5 min (bands at 18 k-points) on 16 vCPUs (Intel Xeon), summing to 13 min.", "r²SCAN+SOC single point with band energies, 2 runs (10 atoms, 45 k-points): 52 s (bands at 97 k-points) and 58 s (bands at 98 k-points) on 16 vCPUs (Intel Xeon).", "BoltzTraP2, band interpolation and Boltzmann transport, 3 runs (10 atoms, 26 bands): from 28 s (311 irreducible k-points) to 31 s (207 irreducible k-points) on 4 vCPUs (AMD EPYC), summing to 89 s.", "BoltzTraP2, band interpolation and search for valleys (10 atoms, 26 bands, 122 irreducible k-points): 4 s on 4 vCPUs (AMD EPYC).", "Together these used 4.9 vCPU-hours."]}}